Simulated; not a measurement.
{"material": "amorphous Sb₁₅Si₁₄Se₇₁", "nominal_atomic_percent": {"Sb": 15.0, "Se": 71.0, "Si": 14.0}, "how_its_cells_were_made": "A learned potential (a NEP) cooled 6 melts of about 100 atoms (starting temperature 1200 K) at 0.7 K/ps, under 0.3 GPa, and another, PET-MAD, annealed them. VASP, in r²SCAN+rVV10 without spin, then relaxed each glass's atoms and volume at 0 K. The melts were cooled under a load, which was chosen to bring six trial glasses near their measured densities. So fast a quench leaves more disorder than a real glass has, and the composition may really crystallise or unmix.", "cell": "Number 6 of 6. One cell's values scatter about the glass's.", "atoms_in_the_cell": {"Sb": 16, "Se": 73, "Si": 14}, "structure": {"method": "A learned potential's quench, last relaxed in r²SCAN+rVV10 by our DFT code.", "cubic_cell_side_angstrom": 14.557, "positions_angstrom": {"Sb": [[5.5, 5.9, 3.4], [12.29, 10.38, 6.1], [3.71, 14.35, 9.98], [0.14, 9.15, 14.31], [9.9, 3.27, 0.72], [14.13, 5.87, 12.74], [6.87, 9.22, 13.8], [9.4, 3.25, 9.87], [6.06, 5.83, 9.28], [2.85, 2.9, 12.18], [9.91, 9.38, 8.67], [2.67, 0.81, 1.31], [7.26, 0.24, 11.06], [8.75, 1.0, 7.01], [3.23, 4.46, 1.11], [1.55, 2.96, 4.67]], "Se": [[12.41, 8.94, 8.25], [7.26, 13.18, 13.11], [1.94, 11.37, 0.56], [14.38, 6.35, 5.06], [9.66, 1.15, 11.41], [10.39, 6.73, 10.81], [12.73, 5.32, 2.13], [2.39, 4.68, 7.29], [4.34, 2.45, 2.4], [13.65, 2.22, 12.33], [8.84, 7.62, 7.06], [1.2, 2.89, 0.62], [4.03, 0.69, 13.35], [4.53, 4.43, 13.37], [11.22, 11.82, 1.82], [3.31, 8.11, 11.21], [11.45, 12.84, 3.99], [7.45, 10.6, 1.39], [1.27, 8.06, 8.08], [10.82, 8.08, 3.2], [10.76, 4.84, 5.36], [1.02, 11.07, 11.39], [11.33, 4.66, 11.23], [12.3, 12.73, 11.01], [1.36, 13.96, 8.85], [8.37, 13.01, 9.51], [1.1, 0.49, 3.65], [2.95, 1.55, 6.37], [3.26, 11.06, 8.62], [13.06, 1.41, 10.15], [12.36, 0.97, 13.84], [4.99, 7.53, 7.61], [6.85, 11.21, 9.62], [13.43, 12.13, 1.09], [2.33, 12.22, 5.61], [13.95, 7.93, 11.17], [4.83, 13.92, 3.88], [12.19, 7.88, 14.12], [7.48, 2.29, 0.37], [7.22, 2.42, 8.58], [0.39, 1.53, 8.8], [1.43, 6.81, 14.27], [14.3, 8.96, 2.33], [8.39, 5.51, 8.0], [1.32, 5.06, 10.7], [3.25, 6.86, 4.33], [6.92, 7.84, 10.71], [4.44, 11.43, 12.3], [5.63, 4.48, 5.6], [4.94, 8.07, 0.64], [11.9, 10.61, 11.79], [13.37, 4.97, 8.12], [13.71, 14.49, 0.91], [7.69, 4.34, 11.8], [10.85, 2.31, 7.82], [9.5, 13.0, 13.79], [13.02, 12.68, 7.21], [9.2, 13.36, 4.37], [8.87, 5.02, 2.36], [6.02, 10.98, 6.06], [9.73, 10.65, 6.39], [10.86, 1.57, 2.41], [6.98, 7.97, 3.91], [8.52, 7.21, 14.05], [3.99, 2.38, 9.9], [1.97, 14.25, 12.68], [5.21, 14.15, 7.78], [3.98, 10.27, 3.07], [11.34, 12.84, 8.82], [7.94, 2.24, 4.84], [13.59, 2.62, 5.22], [7.56, 0.28, 1.58], [10.13, 10.8, 13.51]], "Si": [[10.8, 5.79, 3.29], [0.56, 6.1, 7.21], [8.34, 6.49, 11.91], [4.38, 11.8, 4.68], [5.9, 9.24, 2.36], [12.98, 4.71, 5.87], [12.55, 7.61, 1.79], [1.38, 7.31, 10.26], [3.11, 10.35, 10.8], [5.35, 11.91, 8.03], [2.85, 14.34, 4.95], [8.9, 0.87, 3.32], [4.04, 5.97, 6.26], [2.33, 11.97, 13.06]]}}, "density": {"method": "The volume that VASP's r²SCAN+rVV10 gave after the learned potential's quench.", "known_error": "It was about 4% under the measured density in 32 chalcogenide glasses and films.", "g_per_cm3": 4.36}, "thermal_conductivity": {"method": "Calculated by the harmonic theory of Allen and Feldman, in r²SCAN+rVV10 without spin, by our plane-wave PAW DFT code. That relaxed the cell's atoms again at its volume, to 0.003 eV/Å, and found its force constants by perturbation theory, at 300 eV and Γ. They were interpolated to 4×4×4 wavevectors. The long-ranged forces of the Born charges are left out in this cell, where the filled and empty levels at that k-point, which may be a defect's, lie within 0.5 eV, and the levels there are smeared by 0.05 eV. A mode's diffusivity sums its couplings to the others by the heat flux, and we gave that sum's delta function a Gaussian's standard deviation of 0.38 meV, which is four spacings of the lower half of the modes. The modes have Bose–Einstein statistics, and the structure is frozen at every temperature. Anharmonicity, the long free paths of sound waves, any electrons' heat and a film's interfaces are left out.", "known_error": "It usually reads low, and it failed its check on changes. For about 35 chalcogenide glasses and films at room temperature, it gave a median of about 0.75 of the measured value, and 0.6 to 1.15 for eight in ten. Most bulk selenides read about 0.7, as did Ge₂Sb₂Te₅, the best-measured film, while one laboratory's films and two Te-rich glasses mostly read high. It followed the changes among bulk Ge–Ga–Se glasses, but among like tellurides it did worse than assuming none. Other temperatures are unchecked, and many such glasses soften or crystallise below 600 K.", "at_300_k_w_per_m_k": 0.133, "along_x_y_and_z_at_300_k_w_per_m_k": [0.106, 0.131, 0.163], "by_temperature_w_per_m_k": {"100 K": 0.121, "150 K": 0.128, "200 K": 0.131, "250 K": 0.132, "300 K": 0.133, "400 K": 0.134, "500 K": 0.135, "600 K": 0.135}}, "run_times": ["r²SCAN+rVV10 relaxation, perturbation theory and Allen–Feldman sums in our DFT code (103 atoms): 1,021 s on 16 vCPUs (AMD EPYC)."]}